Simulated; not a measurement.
{"material": "monolayer WSSe (S side down) on In(001)", "family": "contacts to monolayer semiconductors", "design": {"channel": "S-down-WSSe", "contact": "In", "face": "(001)"}, "system": "monolayer WSSe (S side down) on In(001)", "channel": "WSSe (S side down)", "contact": "In", "contact_structure": "body-centred tetragonal", "contact_face": "(001)", "method": "One unstrained sheet on a slab of the contact, relaxed in r²SCAN+rVV10 by our DFT code, with 0.1 eV of Gaussian smearing, from a structure that the learned potential PET-MAD had chosen and relaxed. The free sheet's HSE06 band edges, with spin–orbit shifts from r²SCAN in VASP, are placed by the electrostatic potential at the sheet's innermost atoms. The values are the cells' weighted mean.", "check_against_measurements": {"summary": "Against published spectra of 18 monolayers on clean conductors (such as those of Bruix et al.), hole barriers were 0.20 eV off (root mean square, and 0.64 at worst), and the change from one channel to another 0.13 eV off, while three monolayer transistors' electron barriers (Xing et al. and Liu et al.) were 0.16 to 0.63 eV under the calculated ones. The change from one contact to another is much less sure: in those spectra it was 0.23 eV off, no better than predicting no change (0.20), and in devices, mostly of thicker flakes that were calculated as one sheet, it was 0.34 eV off against 0.42, a gain that rests on one laboratory's series, with only 5 of 14 large calculated changes measured at half their size or more. One more measured contact gave no result, as its relaxation didn't settle. A later comparison, with one spectrum each of MoSSe, WSSe, PtTe₂, phosphorene, arsenene and PbI₂ (such as that of Sakano et al.), was worse: their hole barriers were 0.38 eV off (0.73 for phosphorene), and a change of channel 0.41 eV, against 0.73 for predicting none. Beyond those, only the dichalcogenides of Mo and W, PtSe₂, InSe and GaSe were compared. The other properties, the metallic compounds and most of the other contacts weren't.", "properties": {"electron barrier": {"bar": "missed, with an error of 0.23 eV in a change of contact in spectra, against 0.20 for predicting no change, though it met the bar in devices and, over all the spectra, for a change of channel", "least_change_taken_as_resolved": "0.45 eV"}, "hole barrier": {"bar": "missed, with an error of 0.23 eV in a change of contact in spectra, against 0.20 for predicting no change, though it met the bar in devices and, over all the spectra, for a change of channel", "least_change_taken_as_resolved": "0.45 eV"}}, "failed": {"a barrier's change between two contacts, against spectra": "an error in a change of 0.23 eV, against a bar of 0.40 and 0.20 for predicting no change, though it beat that against devices"}}, "limits": "This is an ideal, clean and static contact to an undoped sheet, unlike a metal that is evaporated straight onto one. The free sheet's edges are moved rigidly, which leaves out the contact's screening of the gap and the mixing of their states. Barriers read from transistors can be far lower. Only pure Fe, Co and Ni have spin, and no charge density wave is looked for, though a contact's free top layer can relax into one. The sheet can shift one thin slab's work function by up to about 0.3 eV.", "notes": ["its edges are moved with the potential at its middle, so once carriers enter a band that lies on one side, the barriers can be off by about 0.3 eV"], "definitions": "The electron barrier is the sheet's conduction edge less the Fermi level, and the hole barrier the Fermi level less its valence edge. The spacing is between the two facing planes of atoms. The work of separation parts the two without letting either relax.", "free_sheet": {"structure": "Janus 2H", "lattice_A": [3.233, 3.233], "ionisation_energy_eV": 5.964, "electron_affinity_eV": 4.034}, "values": {"electron_barrier_eV": 0.37, "hole_barrier_eV": 1.56, "work_function_of_slab_underside_eV": 4.068, "vacuum_level_change_on_adding_sheet_eV": -0.341, "rigid_work_of_separation_J_per_m2": 0.39, "spacing_between_outer_planes_A": 3.202}, "cells": [{"contact_thickness": "4 planes", "contact_strains": [0.0071, -0.0032], "area_A2": 72.42, "weight": 0.5, "values": {"electron_barrier_eV": 0.347, "hole_barrier_eV": 1.583, "work_function_of_slab_underside_eV": 4.048, "vacuum_level_change_on_adding_sheet_eV": -0.344, "rigid_work_of_separation_J_per_m2": 0.385, "spacing_between_outer_planes_A": 3.2}, "largest_force_eV_per_A": 0.017, "structure_from_learned_potential": {"cell_A": [[3.233, 0.0, 0.0], [0.0, 22.399, 0.0], [0.0, 0.0, 27.804]], "symbols": ["W", "S", "Se", "W", "S", "Se", "W", "S", "Se", "W", "S", "Se", "W", "S", "Se", "W", "S", "Se", "W", "S", "Se", "W", "S", "Se", "In", "In", "In", "In", "In", "In", "In", "In", "In", "In", "In", "In", "In", "In", "In", "In", "In", "In", "In", "In", "In", "In", "In", "In", "In", "In", "In", "In"], "positions_A": [[2.425, 0.059, 19.101], [2.425, 1.921, 17.566], [2.424, 1.927, 20.798], [4.039, 2.856, 19.095], [4.04, 4.715, 17.558], [4.041, 4.725, 20.789], [2.424, 5.652, 19.085], [2.426, 7.514, 17.552], [2.424, 7.52, 20.782], [4.04, 8.45, 19.079], [4.041, 10.318, 17.555], [4.042, 10.316, 20.78], [2.425, 11.252, 19.081], [2.427, 13.124, 17.564], [2.425, 13.114, 20.788], [4.041, 14.055, 19.091], [4.042, 15.926, 17.575], [4.043, 15.917, 20.798], [2.426, 16.857, 19.101], [2.427, 18.725, 17.579], [2.425, 18.722, 20.804], [4.04, 19.658, 19.104], [4.042, 21.523, 17.576], [4.042, 21.526, 20.803], [-0.202, 19.104, 14.506], [0.223, 15.969, 14.515], [-0.203, 12.844, 14.507], [0.215, 9.688, 14.515], [-0.064, 6.457, 14.491], [-0.012, 3.164, 14.486], [0.192, -0.107, 14.512], [1.616, 17.599, 11.927], [1.616, 14.399, 11.927], [1.616, 11.199, 11.927], [1.616, 8.0, 11.927], [1.616, 4.8, 11.927], [1.616, 1.6, 11.927], [1.616, 20.799, 11.927], [3.233, 15.999, 9.479], [3.233, 12.799, 9.479], [3.233, 9.6, 9.479], [3.233, 6.4, 9.479], [3.233, 3.2, 9.479], [3.233, 0.0, 9.479], [3.233, 19.199, 9.479], [1.616, 14.399, 7.0], [1.616, 11.199, 7.0], [1.616, 8.0, 7.0], [1.616, 4.8, 7.0], [1.616, 1.6, 7.0], [1.616, 20.799, 7.0], [1.616, 17.599, 7.0]]}, "structure_after_dft": {"cell_A": [[3.233, 0.0, 0.0], [0.0, 22.399, 0.0], [0.0, 0.0, 27.804]], "symbols": ["W", "S", "Se", "W", "S", "Se", "W", "S", "Se", "W", "S", "Se", "W", "S", "Se", "W", "S", "Se", "W", "S", "Se", "W", "S", "Se", "In", "In", "In", "In", "In", "In", "In", "In", "In", "In", "In", "In", "In", "In", "In", "In", "In", "In", "In", "In", "In", "In", "In", "In", "In", "In", "In", "In"], "positions_A": [[2.427, 0.054, 19.158], [2.424, 1.912, 17.608], [2.426, 1.931, 20.844], [4.042, 2.854, 19.139], [4.045, 4.722, 17.6], [4.044, 4.722, 20.836], [2.428, 5.656, 19.138], [2.425, 7.531, 17.612], [2.425, 7.514, 20.847], [4.041, 8.456, 19.153], [4.043, 10.334, 17.634], [4.043, 10.309, 20.869], [2.427, 11.255, 19.177], [2.426, 13.13, 17.656], [2.426, 13.112, 20.89], [4.042, 14.054, 19.195], [4.043, 15.92, 17.664], [4.043, 15.92, 20.898], [2.427, 16.853, 19.197], [2.425, 18.711, 17.654], [2.426, 18.728, 20.888], [4.042, 19.652, 19.182], [4.044, 21.508, 17.632], [4.044, 21.532, 20.866], [-0.1, 19.166, 14.43], [0.099, 15.989, 14.437], [-0.084, 12.818, 14.437], [0.074, 9.636, 14.434], [-0.012, 6.432, 14.436], [-0.042, 3.193, 14.425], [0.101, -0.036, 14.43], [1.616, 17.599, 11.899], [1.616, 14.399, 11.899], [1.616, 11.199, 11.899], [1.616, 8.0, 11.899], [1.616, 4.8, 11.899], [1.616, 1.6, 11.899], [1.616, 20.799, 11.899], [3.233, 15.999, 9.417], [3.233, 12.799, 9.417], [3.233, 9.6, 9.417], [3.233, 6.4, 9.417], [3.233, 3.2, 9.417], [3.233, 0.0, 9.417], [3.233, 19.199, 9.417], [1.616, 14.399, 6.916], [1.616, 11.199, 6.916], [1.616, 8.0, 6.916], [1.616, 4.8, 6.916], [1.616, 1.6, 6.916], [1.616, 20.799, 6.916], [1.616, 17.599, 6.916]]}}, {"contact_thickness": "5 planes", "contact_strains": [0.0071, -0.0032], "area_A2": 72.42, "weight": 0.5, "values": {"electron_barrier_eV": 0.393, "hole_barrier_eV": 1.537, "work_function_of_slab_underside_eV": 4.087, "vacuum_level_change_on_adding_sheet_eV": -0.337, "rigid_work_of_separation_J_per_m2": 0.394, "spacing_between_outer_planes_A": 3.204}, "largest_force_eV_per_A": 0.017, "structure_from_learned_potential": {"cell_A": [[3.233, 0.0, 0.0], [0.0, 22.399, 0.0], [0.0, 0.0, 30.308]], "symbols": ["W", "S", "Se", "W", "S", "Se", "W", "S", "Se", "W", "S", "Se", "W", "S", "Se", "W", "S", "Se", "W", "S", "Se", "W", "S", "Se", "In", "In", "In", "In", "In", "In", "In", "In", "In", "In", "In", "In", "In", "In", "In", "In", "In", "In", "In", "In", "In", "In", "In", "In", "In", "In", "In", "In", "In", "In", "In", "In", "In", "In", "In"], "positions_A": [[2.32, 14.557, 21.592], [2.322, 16.425, 20.071], [2.319, 16.419, 23.297], [3.934, 17.357, 21.599], [3.935, 19.227, 20.081], [3.936, 19.221, 23.303], [2.319, 20.16, 21.606], [2.321, 22.027, 20.081], [2.319, 22.025, 23.308], [3.934, 22.959, 21.609], [3.936, 24.826, 20.083], [3.936, 24.827, 23.308], [2.319, 25.761, 21.608], [2.32, 27.624, 20.076], [2.319, 27.628, 23.307], [3.935, 28.558, 21.604], [3.937, 30.42, 20.07], [3.937, 30.426, 23.3], [2.32, 31.356, 21.598], [2.322, 33.218, 20.065], [2.32, 33.223, 23.296], [3.935, 34.153, 21.593], [3.936, 36.019, 20.067], [3.937, 36.02, 23.292], [0.112, 19.199, 16.996], [-0.111, 16.053, 16.976], [0.107, 12.874, 16.999], [-0.045, 9.634, 16.97], [-0.054, 6.361, 16.974], [0.12, 3.126, 16.996], [-0.099, -0.055, 16.962], [1.616, 17.599, 14.436], [1.616, 14.399, 14.436], [1.616, 11.199, 14.436], [1.616, 8.0, 14.436], [1.616, 4.8, 14.436], [1.616, 1.6, 14.436], [1.616, 20.799, 14.436], [3.233, 15.999, 11.954], [3.233, 12.799, 11.954], [3.233, 9.6, 11.954], [3.233, 6.4, 11.954], [3.233, 3.2, 11.954], [3.233, 0.0, 11.954], [3.233, 19.199, 11.954], [1.616, 14.399, 9.479], [1.616, 11.199, 9.479], [1.616, 8.0, 9.479], [1.616, 4.8, 9.479], [1.616, 1.6, 9.479], [1.616, 20.799, 9.479], [1.616, 17.599, 9.479], [3.233, 12.799, 7.0], [3.233, 9.6, 7.0], [3.233, 6.4, 7.0], [3.233, 3.2, 7.0], [3.233, 0.0, 7.0], [3.233, 19.199, 7.0], [3.233, 15.999, 7.0]]}, "structure_after_dft": {"cell_A": [[3.233, 0.0, 0.0], [0.0, 22.399, 0.0], [0.0, 0.0, 30.308]], "symbols": ["W", "S", "Se", "W", "S", "Se", "W", "S", "Se", "W", "S", "Se", "W", "S", "Se", "W", "S", "Se", "W", "S", "Se", "W", "S", "Se", "In", "In", "In", "In", "In", "In", "In", "In", "In", "In", "In", "In", "In", "In", "In", "In", "In", "In", "In", "In", "In", "In", "In", "In", "In", "In", "In", "In", "In", "In", "In", "In", "In", "In", "In"], "positions_A": [[2.326, 14.562, 21.601], [2.323, 16.437, 20.082], [2.323, 16.416, 23.318], [3.939, 17.359, 21.623], [3.942, 19.225, 20.094], [3.941, 19.225, 23.327], [2.326, 20.158, 21.626], [2.323, 22.015, 20.082], [2.324, 22.034, 23.317], [3.939, 22.957, 21.61], [3.943, 24.811, 20.059], [3.942, 24.839, 23.293], [2.326, 25.758, 21.584], [2.322, 27.616, 20.032], [2.324, 27.636, 23.268], [3.939, 28.559, 21.563], [3.944, 30.426, 20.023], [3.942, 30.428, 23.259], [2.327, 31.36, 21.559], [2.322, 33.237, 20.033], [2.323, 33.218, 23.27], [3.938, 34.16, 21.576], [3.942, 36.04, 20.06], [3.942, 36.013, 23.293], [0.046, 19.199, 16.864], [-0.032, 16.018, 16.849], [0.028, 12.829, 16.863], [0.004, 9.619, 16.85], [-0.042, 6.384, 16.848], [0.054, 3.174, 16.856], [-0.05, -0.019, 16.849], [1.616, 17.599, 14.403], [1.616, 14.399, 14.403], [1.616, 11.199, 14.403], [1.616, 8.0, 14.403], [1.616, 4.8, 14.403], [1.616, 1.6, 14.403], [1.616, 20.799, 14.403], [3.233, 15.999, 11.962], [3.233, 12.799, 11.962], [3.233, 9.6, 11.962], [3.233, 6.4, 11.962], [3.233, 3.2, 11.962], [3.233, 0.0, 11.962], [3.233, 19.199, 11.962], [1.616, 14.399, 9.546], [1.616, 11.199, 9.546], [1.616, 8.0, 9.546], [1.616, 4.8, 9.546], [1.616, 1.6, 9.546], [1.616, 20.799, 9.546], [1.616, 17.599, 9.546], [3.233, 12.799, 7.131], [3.233, 9.6, 7.131], [3.233, 6.4, 7.131], [3.233, 3.2, 7.131], [3.233, 0.0, 7.131], [3.233, 19.199, 7.131], [3.233, 15.999, 7.131]]}}], "notes_on_the_results": {"notes": ["the sheet is polar, so its ionisation energy and affinity are those of the side that faces the contact; on the free sheet's far side the vacuum level differs from that side's by −0.71 eV, in r²SCAN"]}, "run_times": ["starting structure from the learned potential PET-MAD, 2 runs (52 to 59 atoms): 22 to 33 s each on 16 vCPUs (AMD EPYC).", "r²SCAN+rVV10 relaxation in our DFT code, 2 runs (52 to 59 atoms): 357 to 416 s each on 16 vCPUs (AMD EPYC).", "r²SCAN+rVV10 single point in our DFT code, 2 runs (52 to 59 atoms): 128 to 149 s each on 16 vCPUs (AMD EPYC).", "r²SCAN+rVV10 single points on the whole and its two parts in our DFT code, 2 runs (52 to 59 atoms): 240 to 303 s each on 16 vCPUs (AMD EPYC)."]}